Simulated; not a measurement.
{"formula": "Na2PdCl4", "space_group": "P4/ncc", "property": "surface energy and band edges", "of": {"face": "(1 0 1)", "termination": "Cl, with Cl at 0.83 Å beneath it as cut"}, "method": {"name": "r²SCAN on a slab, with HSE06 for the band edges that are marked so", "program": "our DFT code", "known_error": "In our tests on ten faces, ionisation energies were on average 0.4 eV off in HSE06 and 0.8 in r²SCAN, and up to 1.1 and 1.7 too low (MgO), and seven faces' affinities 0.3 and 0.4 eV off on average, and up to 0.9 and 1.2; the surface energy is untested."}, "notes": ["The cut isn't flat, but goes round some atoms.", "The cut breaks 10.3 Na–Cl (2.79 to 2.81 Å) bonds per nm², for the two new faces together.", "The slab is bare and stoichiometric. A learned potential (PET-OMat) chose its cut and starting positions, from which r²SCAN relaxed it, with its middle held. A reconstruction may have been missed.", "The remaining notes are on the crystal's structure and ground state.", "In our tests on compounds of Rh, Ir, Pd, Pt or Au with oxygen or a halogen, the gap in r²SCAN was typically 30 to 50% narrower than HSE06's, which may itself be too wide."], "caution": "The crystal's structure or ground state is in some doubt; see the notes after the results.", "structure": {"origin_choice": 2, "cell": {"a": 9.597, "c": 7.437}, "sites": [["Na", "8f", 0.0571, 0.9429, 0.25], ["Pd", "4c", 0.25, 0.25, 0.0663], ["Cl", "16g", 0.0144, 0.1947, 0.0707]], "relaxed_in": "r²SCAN", "starting_structure": "a measured one from the Crystallography Open Database", "slab": {"atoms": 84, "thickness_A": 17.6, "surface_cell": {"a": 9.6, "b": 12.14, "gamma": 90.0}}}, "values": {"surface_energy_J_per_m2": 0.2, "ionisation_energy_eV": 6.34, "electron_affinity_eV": 4.87, "ionisation_energy_hse06_eV": 7.31, "electron_affinity_hse06_eV": 4.4, "gap_at_face_eV": 1.46, "tensile_surface_stress_averaged_over_directions_N_per_m": 0.1, "outer_atoms_move_out_from_slab_middle_A": {"Cl": -0.32}}, "ground_state": {"method": "r²SCAN", "program": "our DFT code", "energy_above_hull_meV_per_atom": 0, "magnetic_order": "none"}, "notes_on_the_results": {"notes": ["The remaining notes are on the crystal's structure and ground state.", "Only estimates put some other structures of this formula higher, so one may still be lower. They rest on stored DFT results in ABINIT's r²SCAN, shifted by a fit to the scale of our DFT code's r²SCAN. Only the shift depends on structures that a learned potential relaxed."]}, "run_times": {"this_property": ["The learned potential PET-OMat, first guess at the structure, which DFT may not use (28 atoms): 13 s on 4 vCPUs (AMD EPYC).", "The learned potential PET-OMat, screening and relaxations of candidate slabs, 4 runs: from 1.9 min (at most 128 atoms, 1 face) to 6.9 min (at most 200 atoms, 1 face) on 16 vCPUs, summing to 18 min.", "Our DFT code, r²SCAN relaxation in a fixed cell, 6 runs (cell with vacuum): from 17 s (56 atoms, 4 k-points, 4 steps) to 73 s (84 atoms, 4 k-points, 5 steps) on 16 vCPUs, summing to 3.6 min.", "Our DFT code, r²SCAN single point, 9 runs (cell with vacuum): from 9 s (56 atoms, 4 k-points) to 72 s (84 atoms, 6 k-points) on 16 vCPUs, summing to 3.6 min.", "Our DFT code, r²SCAN single point, 3 runs (28 atoms): from 13 s (3×3×3 k-mesh) to 25 s (30 k-points) on 4 vCPUs (AMD EPYC), summing to 52 s.", "Our DFT code, r²SCAN single point with band energies, 3 runs (84 atoms, cell with vacuum): from 42 s (9 k-points, bands at 14 k-points) to 63 s (6 k-points, bands at 14 k-points) on 16 vCPUs (AMD EPYC), summing to 2.5 min.", "Our DFT code, r²SCAN single point with band energies, 2 runs (28 atoms, bands at 1 k-point): 18 s (3×3×3 k-mesh) and 23 s (36 k-points) on 4 vCPUs (Intel Xeon).", "Our DFT code, HSE06 single point with band energies (28 atoms, 36 k-points, bands at 1 k-point): 40 s on 32 vCPUs (AMD EPYC).", "Our DFT code, HSE06 single point, 3 runs (56 atoms, cell with vacuum): from 68 s (2 k-points) to 4.1 min (4 k-points) on 16 vCPUs, summing to 8.3 min.", "Together these used 10 vCPU-hours.", "These runs were for 3 cuts of its faces together."]}}